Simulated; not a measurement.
{"step": "CHCCHC* → CCHC* + CH*", "covered_by": "O*, 6 in the cell, or 5.8 a nm²", "face": "Ir(111)", "about": "Part of a network of reactions for the thermal atomic layer deposition of Ir on itself. The slab was cut from the crystal at rev-vdW-DF2's lattice (a = 3.859 Å), and is 11.1 Å thick, with its lowest 67% of atoms held. In rev-vdW-DF2's tests of this slab with Cl, CO and an adatom, a finer k-mesh than the energies' moved an energy of adsorption by up to 0.02 eV (1.0%), a wider cell (where the site was the same) by 0.05 eV (2.3%), and more held layers by 0.06 eV (2.9%), where the percentages are of those energies' mean size.", "method": "Plane-wave PAW DFT in our DFT code. rev-vdW-DF2 made the structures and vibrations, from starts that learned potentials proposed, and r²SCAN+rVV10, optB88-vdW and RPBE are single points on those structures. optB88-vdW is close kin to rev-vdW-DF2, so their agreement shows little. RPBE has no dispersion, so it binds large fragments too weakly, to the slab and to each other. A star marks what is adsorbed. Energies are electronic, with no zero-point energy unless they say so. PET-MAD ran with D3 dispersion. The slab is Ir96, with its lowest 64 atoms held, in a cell of 1.03 nm² by 27.5 Å, with a dipole correction. Its k-mesh is 2×2 shifted for structures and 3×3 shifted for energies, which are extrapolated from a Gaussian smearing of 0.2 eV. Each energy had a search for lower electronic states. rev-vdW-DF2's also tested for a magnet, and the other methods have spin only where it found one. In a bond or a structure the slab's atoms are marked (s) and the layer's (l), and z is from the slab's highest atom under the layer alone. Atoms count as bonded within 1.22 times the sum of their covalent radii plus 0.1 Å, and hollows of different stacking aren't told apart. Wavenumbers are with the slab held still, so by the reduced mass the stretch of a bond to one of its atoms is too low, by up to about half where that atom is much the lighter. The layer is held still too, so the stretch of a heavy atom's bond to one of its light atoms can be several times too low. The layer's copies are spectators, and whatever the equation names is added to them. Every structure has that same count, which stay whole on the slab but are arranged anew, and its energy is taken against the layer alone, as its own search arranged it, which needn't be the lowest way. What is added can squeeze the spectators into the rest of a small cell, which can cost more than on a wide face at this coverage. Only a metal atom that is added, bare or in a complex, may bond to spectators, and not if one of its ligands is their like. Any other bond to one counts as another species, and so as another step. Whether such a layer would form, or last at a process's temperature, isn't tested here. Each reactant and product is at its lowest found, in a cell of its own with the whole layer.", "the_layer_alone_in_rev-vdW-DF2": {"copies_by_their_bonds": {"O to 3 Ir": 6}}, "search": "The learned potential PET-MAD began 18 scans and 40 guesses with the bonds half made, tried tops in 112 further arrangements of the spectators, and refined the lowest. A further search put DFT's top on the clean face among the spectators. DFT tried only the lowest few paths, and a lower one may exist. Moves between sites, of the spectators too, are taken to be faster than the step.", "known_errors": ["Against 15 barriers of small molecules on Ru, Rh, Ir and NiAl, derived from measurements (three are those of functionals that match molecular beams, one of them RPBE), the mean absolute error was 0.41 eV (46% of the mean size) in rev-vdW-DF2, 0.50 (55%) in r²SCAN+rVV10, 0.35 (39%) in optB88-vdW and 0.16 (18%) in RPBE. On average rev-vdW-DF2 put the 7 from the gas 0.56 eV (77%) too low, the 5 splittings on the surface 0.29 eV (31%) too low and the 3 recombinations 0.28 eV (22%) too high. In rev-vdW-DF2, 29 differences between them of over 0.2 eV (0.87 on average) were 58% off, and 86% had the right sign. So rev-vdW-DF2 missed our pass mark (0.2 eV and 25%, with differences under 50% off and 85% right in sign). RPBE met it. Trends between faces are barely tested. No measured case had a halogen, a precursor or a large ligand, or was on Mo or a silicide.", "That check is of clean faces. Among spectators only two values were checked, water's binding among O on Ru and CO's barrier to burning among O on Rh (with 0.44 of a layer, against the measured 0.5), and the mean absolute error was 0.18 eV (20% of the mean size) in rev-vdW-DF2, 0.33 (37%) in r²SCAN+rVV10, 0.18 (21%) in optB88-vdW and 0.27 (30%) in RPBE. These are too few for a pass.", "A lower arrangement may exist. A fragment that is no step's reactant has seldom had such a start.", "Of 161 random states and tops on covered faces, a search twice as long from another seed found one lower by over 0.1 eV for 29 (18%), by 1.12 eV at most, and only a higher one for 25. It found one for 1 of the 2 that had none.", "In 14 random cases with no spin in the narrower cells, VASP's r²SCAN+rVV10 gave the saddles' heights over their two ends within 0.008 eV of this program's on average (1.0% of their mean size), and 0.04 eV at worst."], "outcome": "The top is a saddle that was converged on DFT's forces, with a negative curvature along its mode. DFT relaxations from its two sides gave the structures before and after it. Those could stop at 0.05 eV/Å, so either may be a shelf and no true minimum. The C–C distance is already 2.12 Å in the minimum before this saddle, which is past what counts as a bond. DFT also followed that first stretch, and its top lies 0.12 eV lower in rev-vdW-DF2, though that is no converged saddle.", "top_above_the_reactants_eV": {"covered": {"rev-vdW-DF2": 1.66, "r²SCAN+rVV10": 1.69, "optB88-vdW": 1.68, "RPBE": 1.68, "range": "0.03 eV, 2% of their mean size (0.03 eV without RPBE)"}, "clean": {"rev-vdW-DF2": 1.3, "r²SCAN+rVV10": 1.34, "optB88-vdW": 1.29, "RPBE": 1.27}}, "top_above_the_products_eV": {"covered": {"rev-vdW-DF2": 1.59, "r²SCAN+rVV10": 1.68, "optB88-vdW": 1.59, "RPBE": 1.56, "range": "0.12 eV, 7% of their mean size (0.09 eV without RPBE)"}, "clean": {"rev-vdW-DF2": 1.35, "r²SCAN+rVV10": 1.42, "optB88-vdW": 1.31, "RPBE": 1.32}}, "reaction_energy_eV": {"covered": {"rev-vdW-DF2": 0.08, "r²SCAN+rVV10": 0.01, "optB88-vdW": 0.09, "RPBE": 0.12, "range": "0.11 eV, of values near zero (0.08 eV without RPBE)", "signs": "too near zero to tell"}, "clean": {"rev-vdW-DF2": -0.05, "r²SCAN+rVV10": -0.08, "optB88-vdW": -0.01, "RPBE": -0.05}}, "rise_of_the_top_from_the_clean_face_eV": {"rev-vdW-DF2": 1.4, "r²SCAN+rVV10": 1.39, "optB88-vdW": 1.44, "RPBE": 1.53, "range": "0.14 eV, 10% of their mean size (0.05 eV without RPBE)", "signs": "agree"}, "rates": {"about": "By transition-state theory, at kT/h over the highest in free energy of the top and the two sides, with no tunnelling, diffusion or count of equivalent paths. Where two fragments meet, a constant is per site, and is to be multiplied by both coverages. The adsorbate's atoms vibrate harmonically on a rigid slab, with imaginary modes and those under 50 cm⁻¹ raised to that, which understates the entropy of what is loosely bound. They leave out the layer's own vibrations and the entropy of its arrangements.", "°C": [200, 300, 400], "forward": {"rev-vdW-DF2_zero_point_change_to_the_top_eV": -0.06, "rev-vdW-DF2_prefactor_over_the_top_at_300_°C_per_s": "4.3e+12", "log10_rate_constant_per_s": {"rev-vdW-DF2": [-4.5, -1.5, 0.6], "r²SCAN+rVV10": [-4.8, -1.7, 0.5], "optB88-vdW": [-4.7, -1.7, 0.5], "RPBE": [-4.7, -1.6, 0.5], "range": [0.3, 0.2, 0.1], "range_without_RPBE": [0.3, 0.2, 0.1]}}, "backward": {"rev-vdW-DF2_zero_point_change_to_the_top_eV": 0.0, "rev-vdW-DF2_prefactor_over_the_top_at_300_°C_per_s": "6.4e+12", "log10_rate_constant_per_s": {"rev-vdW-DF2": [-4.1, -1.1, 1.0], "r²SCAN+rVV10": [-5.0, -1.9, 0.3], "optB88-vdW": [-4.1, -1.1, 0.9], "RPBE": [-3.7, -0.8, 1.2], "range": [1.3, 1.1, 0.9], "range_without_RPBE": [0.9, 0.8, 0.7]}}}, "in_rev-vdW-DF2": {"apart": {"CHCCHC*": "C to 3 Ir; C to 1 Ir; C to 2 Ir (×2)", "CH*": "C to 3 Ir", "CCHC*": "C to 3 Ir (×2); C to 1 Ir"}, "along_the_path": {"before": {"eV_against_the_top_on_the_structures_mesh": -0.12, "parting_C4–C5_Å": 2.12, "bonded": "C to 3 Ir (×3); C to 1 Ir"}, "top": {"eV_against_the_top_on_the_structures_mesh": 0.0, "parting_C4–C5_Å": 2.3, "bonded": "C to 3 Ir (×3); C to 1 Ir"}, "after": {"eV_against_the_top_on_the_structures_mesh": -1.08, "parting_C4–C5_Å": 2.85, "bonded": "C to 3 Ir (×3); C to 1 Ir"}}, "at_the_top": {"bonds_to_the_slab_Å": {"C1–Ir(s)": [1.99, 2.04, 2.08], "C2–Ir(s)": [2.15], "C4–Ir(s)": [2.0, 2.06, 2.09], "C5–Ir(s)": [1.89, 2.03, 2.49]}, "own_bonds_Å": {"C1–C2": 1.45, "C2–H3": 1.09, "C2–C4": 1.45, "C5–H6": 1.09}, "bader_charge_e": -0.76, "bader_charges_e": {"C1": -0.33, "C2": -0.02, "H3": 0.11, "C4": -0.35, "C5": -0.31, "H6": 0.13}, "work_function_eV": {"the_layer_alone": 6.13, "with_it": 5.46}, "wavenumbers_cm-1": "211i 345 374 470 493 516 531 564 670 685 694 832 867 1076 1157 1193 3058 3077", "to_the_nearest_spectators_Å": ["C1–O(l) 2.86", "C1–O(l) 2.93", "C5–O(l) 3.76"], "structure_Å": "C1 0.00 0.00 1.26; C2 1.17 0.50 1.95; H3 1.17 1.29 2.70; C4 2.36 -0.01 1.28; C5 4.53 -0.75 1.38; H6 4.43 -0.89 2.46; Ir(s) -0.10 -1.57 0.03; Ir(s) -1.47 0.85 0.12; Ir(s) 1.20 0.96 -0.15; Ir(s) 2.59 -1.56 0.04; Ir(s) 3.92 0.78 0.19; Ir(s) 5.35 -1.61 -0.09; O(l) -1.51 -2.44 1.22; O(l) -2.93 0.00 1.25; O(l) 6.58 2.40 1.26"}}, "notes": ["On the clean face, the C–C distance is already 2.21 Å in the minimum before the saddle, which is past what counts as a bond."], "run_times": ["a search for a fragment's layers with the learned potential PET-MAD (114 atoms): 1,346 s on 16 vCPUs (AMD EPYC).", "anneals by molecular dynamics, and relaxations with a learned potential, and not DFT (102 atoms): 136 s on one shared H100.", "relaxations with a learned potential, and not DFT (102 atoms): 1 s on one shared H100.", "rev-vdW-DF2 relaxation of a slab in our DFT code, 5 runs (102 atoms): 75 to 164 s each on 16 vCPUs (AMD EPYC, Intel Xeon).", "rev-vdW-DF2 single point on a slab in our DFT code, with a search for lower electronic states, 3 runs (102 to 108 atoms): 43 to 470 s each on 16 vCPUs (AMD EPYC).", "a search for a fragment's poses with the learned potential PET-MAD (102 atoms): 473 s on 16 vCPUs (AMD EPYC).", "a search for a step's saddles with the learned potential PET-MAD, 3 runs (102 to 108 atoms): 824 to 1,212 s each on 16 vCPUs (AMD EPYC).", "a search for a fragment's poses among spectators with the learned potential PET-MAD (108 atoms): 386 s on 16 vCPUs (AMD EPYC).", "rev-vdW-DF2 search for a saddle and its ends in our DFT code, with the learned potential PET-MAD choosing the steps, 4 runs (108 atoms): 612 to 1,748 s each on 16 vCPUs (AMD EPYC, Intel Xeon).", "r²SCAN+rVV10 single point on a slab in our DFT code, with a search for lower electronic states, 2 runs (102 to 108 atoms): 228 to 329 s each on 16 vCPUs (AMD EPYC).", "optB88-vdW single point on a slab in our DFT code, with a search for lower electronic states, 2 runs (102 to 108 atoms): 60 to 216 s each on 16 vCPUs (AMD EPYC, Intel Xeon).", "RPBE single point on a slab in our DFT code, with a search for lower electronic states, 2 runs (102 to 108 atoms): 61 to 151 s each on 16 vCPUs (AMD EPYC, Intel Xeon).", "rev-vdW-DF2 force constants of an adsorbate by finite differences in our DFT code (108 atoms): 2,660 s on 16 vCPUs (Intel Xeon)."]}